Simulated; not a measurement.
{"formula": "BiSbTe", "space_group": "Pnma", "property": "orbital make-up of the electronic states", "method": {"name": "r²SCAN+rVV10, with Löwdin's projections of the states", "program": "our DFT code", "known_error": "In our tests on 61 crystals, our DFT code and VASP agreed within 0.05 eV on a centre and 1 point on a share nine times in ten, but another choice of orbitals often changes a share by 10 to 60% of itself, and typically moves a centre by 0.1 eV, or by 0.3 for an early metal's d and 0.7 for a metal's p."}, "notes": ["Our DFT code projects the states on free atoms' orbitals, made orthogonal by Löwdin's method, and our own script averages over energy, so counts and shares are approximate.", "A shell's centre is the mean energy of the middle 80% of its filled states, over all its element's atoms, and its marks are the means around their 10% and 90% points. Its count includes its share of the bonds, so a formally empty shell has one too.", "Energies are from the Fermi level, and states are counted down to −17 eV. A shell may have gaps between its marks, so its centre is a mean and needn't be a level. Weight in a distant band can pull a mark far out, and the centre too.", "Densities of states are of both spins, and are converged to about 5%, except beside narrow peaks and in dips. Those at the Fermi level are averaged over about 0.1 eV, so beside a steep edge they take in its tail.", "The rest of the states lies in shells that aren't named, such as most elements' outer s, or in no orbital, as between the atoms.", "These states are calculated without spin–orbit coupling, which would split Bi 6p, Sb 5p and Te 5p."], "caution": "The crystal's structure or ground state is in some doubt; see the notes after the results.", "values": {"filled_shells": {"Bi 6s": {"electrons_per_atom": 1.9, "centre_eV": -11.15, "lower_mark_eV": -13.1, "upper_mark_eV": -5.9}, "Bi 6p": {"electrons_per_atom": 2.7, "centre_eV": null, "lower_mark_eV": null, "upper_mark_eV": -1.3}, "Sb 5s": {"electrons_per_atom": 1.8, "centre_eV": -8.95, "lower_mark_eV": -11.5, "upper_mark_eV": -4.1}, "Sb 5p": {"electrons_per_atom": 3.2, "centre_eV": -2.75, "lower_mark_eV": null, "upper_mark_eV": -0.9}, "Te 5s": {"electrons_per_atom": 1.9, "centre_eV": -11.11, "lower_mark_eV": -13.0, "upper_mark_eV": -7.6}, "Te 5p": {"electrons_per_atom": 4.3, "centre_eV": -2.63, "lower_mark_eV": -5.5, "upper_mark_eV": -1.0}}, "states_at_the_fermi_level_per_eV_per_atom": 0.019, "mean_states_per_eV_per_atom_in_ranges_from_the_fermi_level": {"−1.5 to 0 eV": 0.53, "−0.3 to 0 eV": 0.087, "0 to 0.3 eV": 0.031, "0 to 1.5 eV": 0.38}, "shares_at_the_fermi_level_percent": {"Sb 5p": 41, "Te 5p": 25, "Bi 6p": 24, "Sb 5s": 5, "Bi 6s": 2, "Te 5s": 1, "the rest": 2}, "states_at_the_fermi_level_per_eV_per_atom_of_its_element": {"Bi 6s": 0.001, "Bi 6p": 0.014, "Sb 5s": 0.003, "Sb 5p": 0.023, "Te 5s": 0.001, "Te 5p": 0.014}}, "structure": {"cell": {"a": 8.396, "b": 4.266, "c": 11.088}, "sites": [["Bi", "4c", 0.1492, 0.25, 0.2235], ["Sb", "4c", 0.1145, 0.25, 0.4924], ["Te", "4c", 0.085, 0.25, 0.8487]], "relaxed_in": "r²SCAN+rVV10", "starting_structure": "a calculated one from the Alexandria database"}, "ground_state": {"method": "r²SCAN+rVV10", "program": "our DFT code", "energy_above_hull_meV_per_atom": 64, "magnetic_order": "none"}, "notes_on_the_results": {"notes": ["Part of Bi 6p lies far down, among the s bands, which pull its lower mark down to −8.6 eV, and can pull its centre too, which comes out at −3.44 eV, so neither is given as a value.", "Part of Sb 5p lies far down, among the s bands, which pull its lower mark down to −7.4 eV, so that isn't given as a value.", "Within 1.5 eV of the Fermi level the density of states, per eV and atom and averaged over about 0.1 eV, is highest (0.90) at −1.25 eV. Within 1.5 eV of the Fermi level it is lowest (0.010) at +0.05 eV.", "The remaining notes are on the crystal's structure and ground state.", "The ground state's bands, in r²SCAN+rVV10, touch or overlap only slightly, and that functional can close a real gap.", "Spin–orbit coupling takes the ground state's density of states at the Fermi level from 0.02 to 0.05 per eV per atom."]}, "run_times": {"this_property": ["Our DFT code, r²SCAN+rVV10 single point with density of states (12 atoms, 84 k-points, 768-point k-mesh for the density of states): 41 s on 16 vCPUs (AMD EPYC)."]}}